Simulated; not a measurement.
{"formula": "C14H10N2O2", "space_group": "P-1", "property": "Bader charges", "method": {"name": "r²SCAN+rVV10, with Bader's analysis of the density", "program": "our DFT code", "known_error": "In our tests on over 100 crystals, our DFT code's and VASP's mean charges of an element differed by 0.01 e in the median, and by about 0.3 e at most, in perchlorates, where our DFT code's match a calculation with all the electrons."}, "notes": ["Sites are numbered by element in the order of the structure's list, and are given only where an element's atoms differ by 0.05 e or more.", "A Bader charge is not an oxidation state: in a salt it's usually smaller, and in an alloy it also counts how the atoms share the space.", "Our own script averages the atoms' charges, and gives any maximum of the density on a bond between two like atoms of a non-metal or metalloid to those atoms.", "The remaining notes are on the crystal's structure and ground state.", "In a crystal of molecules, the gap in r²SCAN+rVV10 was typically 35 to 45% narrower than by G₀W₀ in our tests."], "structure": {"cell": {"a": 5.286, "b": 7.675, "c": 13.683, "alpha": 90.11, "beta": 83.82, "gamma": 71.06}, "sites": [["C", "2i", 0.0719, 0.2248, 0.2322], ["C", "2i", 0.0729, 0.3247, 0.147], ["C", "2i", 0.0695, 0.9077, 0.7632], ["C", "2i", 0.2024, 0.2606, 0.3098], ["C", "2i", 0.1822, 0.8315, 0.9333], ["C", "2i", 0.1951, 0.4602, 0.1388], ["C", "2i", 0.1899, 0.9361, 0.8453], ["C", "2i", 0.2302, 0.1129, 0.6795], ["C", "2i", 0.3241, 0.3949, 0.3026], ["C", "2i", 0.2666, 0.1981, 0.5856], ["C", "2i", 0.3193, 0.4957, 0.2173], ["C", "2i", 0.2946, 0.3879, 0.5856], ["C", "2i", 0.3225, 0.0671, 0.838], ["C", "2i", 0.4637, 0.7738, 0.4447], ["H", "2i", 0.2024, 0.1807, 0.3749], ["H", "2i", 0.1901, 0.5365, 0.0722], ["H", "2i", 0.1653, 0.1602, 0.5286], ["H", "2i", 0.2012, 0.4794, 0.53], ["H", "2i", 0.2754, 0.4508, 0.6579], ["H", "2i", 0.315, 0.821, 0.3935], ["H", "2i", 0.3872, 0.7993, 0.5219], ["H", "2i", 0.4215, 0.4235, 0.3634], ["H", "2i", 0.4127, 0.6028, 0.2123], ["H", "2i", 0.4149, 0.0982, 0.9001], ["O", "2i", 0.0488, 0.7047, 0.9322], ["O", "2i", 0.2838, 0.8443, 0.0069], ["N", "2i", 0.0901, 0.9963, 0.6802], ["N", "2i", 0.3432, 0.1556, 0.7561]], "relaxed_in": "r²SCAN+rVV10", "starting_structure": "a measured one from the Crystallography Open Database"}, "values": {"mean_charges_e": {"C": 0.29, "H": 0.08, "O": -1.19, "N": -1.28}, "charges_of_unlike_sites_e": {"C1": 0.01, "C2": 0.45, "C3": 0.59, "C4": -0.02, "C5": 1.57, "C6": 0.01, "C7": 0.01, "C8": 1.14, "C9": -0.02, "C10": -0.05, "C11": -0.04, "C12": -0.06, "C13": 0.62, "C14": -0.09, "H1": 0.07, "H2": 0.12, "H3": 0.06, "H4": 0.05, "H5": 0.07, "H6": 0.09, "H7": 0.06, "H8": 0.06, "H9": 0.1, "H10": 0.14, "O1": -1.16, "O2": -1.22}, "mean_basin_volumes_Å3": {"C": 9.3, "H": 6.2, "O": 16.7, "N": 15.9}}, "ground_state": {"method": "r²SCAN+rVV10", "program": "our DFT code", "energy_above_hull_meV_per_atom": 241, "magnetic_order": "none"}, "notes_on_the_results": {"notes": ["The remaining notes are on the crystal's structure and ground state.", "Its volume ends 7% smaller than in the measured structure from which it began. The calculation leaves out thermal and zero-point expansion."]}, "run_times": {"this_property": ["Our DFT code, r²SCAN+rVV10 single point with Bader charges (56 atoms, 84 k-points): 32 s on 16 vCPUs (Intel Xeon)."]}}